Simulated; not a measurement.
{"formula": "Ti5Se4", "space_group": "I4/m", "property": "core-level shift in X-ray photoemission", "of": {"line": "Se 3d", "reference": "2H-NbSe₂, in space group 194"}, "method": {"name": "r²SCAN without spin–orbit coupling, with a core electron lifted to the Fermi level on one atom in a supercell of 36 atoms, and the valence electrons relaxed (ΔSCF). Our own script subtracts the reference crystal's result", "program": "VASP 6.6.1", "known_error": "Our only tests on magnets were ten lines of Fe, Co, Ni, NiO, Co₃Sn₂S₂, CuBi₂O₄ and VN (to which r²SCAN gives moments), of which divalent Cu's lay 1.5 eV below the measured one, and the others from 0.7 below to 0.4 above, while in ionic oxides without moments most lines were about 1 eV too high."}, "notes": ["The spins were started in the crystal's antiferromagnetic order. The reference, 2H-NbSe₂, is calculated with no moments allowed, so any shift includes what the moments themselves do.", "A positive shift is a higher binding energy than the reference's. The initial-state part is from the level's depth in the ground state, and the screening part is positive where the hole is screened less well than in the reference. Satellites, vibrations and surfaces are left out.", "The level's depth is from the crystal's own cell, and the screening part from two runs of the supercell with the same settings, with the hole and without. There the hole's atom is a species of its own, and the others may have softer PAW files.", "The reference was calculated at its measured structure."], "caution": "The crystal's structure or ground state is in some doubt; see the notes after the results.", "values": {"binding_energy_from_the_fermi_level_eV": 54.72, "binding_energy_shift_eV": 1.62, "initial_state_part_eV": 1.36, "screening_part_eV": 0.26, "counted_from": "the Fermi level", "reference_counted_from": "the Fermi level"}, "structure": {"cell": {"a": 9.73, "c": 3.509}, "sites": [["Ti", "2a", 0, 0, 0], ["Ti", "8h", 0.3064, 0.3761, 0], ["Se", "8h", 0.0607, 0.2702, 0]], "relaxed_in": "r²SCAN", "starting_structure": "a calculated one from the Materials Project"}, "ground_state": {"method": "r²SCAN", "program": "our DFT code", "energy_above_hull_meV_per_atom": 0, "magnetic_order": "antiferromagnetic", "kind_of_order_is_decided_in_this_method": false}, "notes_on_the_results": {"notes": ["The remaining notes are on the crystal's structure and ground state.", "The magnetic order is undecided, since the lowest states are too close to rank with confidence. Only some starts reach its moments, and DFT often gives such a metal moments that the real one lacks, so this one's may not be real.", "In its magnetic order, a distortion strains the crystal by up to 1.4% and shifts atoms by up to 0.05 Å, which is averaged out in the structure that is given."]}, "run_times": {"this_property": ["VASP, r²SCAN ground state with its core levels, 2 runs: 56 s (6 atoms, 784 k-points) and 62 min (18 atoms, 320 k-points, spin-polarised) on 16 vCPUs.", "VASP, r²SCAN ΔSCF core-level binding energy from a ground state and a core-hole run, 2 runs: 11 min (54 atoms, 3×3×3 k-mesh) and 37 min (36 atoms, 48 k-points, spin-polarised) on 16 vCPUs (AMD EPYC).", "Together these used 30 vCPU-hours.", "Its runs, timed or not, include those on its reference."]}}